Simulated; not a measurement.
{"material": "amorphous Sn₄₉Al₄₀In₁₁ oxide", "nominal_atomic_percent": {"Al": 14.57, "In": 4.01, "O": 63.57, "Sn": 17.85}, "how_its_cells_were_made": "The learned potential PET-MAD-S 1.6 cooled 6 melts of about 98 atoms (starting temperature 3300 to 3800 K) at 72 to 85 K/ps, with its pressure corrected to DFT's, to 45% of their starting temperature, and then to 300 K in a few ps. VASP, in r²SCAN+rVV10 without spin, then relaxed each glass's atoms and volume at 0 K. Springs kept the hot anions from pairing. So fast a quench leaves more disorder than a real glass has, and the composition may really crystallise or unmix.", "cell": "Number 1 of 6. One cell's values scatter about the glass's.", "atoms_in_the_cell": {"Al": 14, "In": 4, "O": 63, "Sn": 18}, "structure": {"method": "A learned potential's quench, last relaxed in r²SCAN+rVV10 by our DFT code.", "cubic_cell_side_angstrom": 10.602, "positions_angstrom": {"Al": [[2.17, 2.17, 2.36], [5.6, 3.62, 6.24], [4.98, 9.59, 6.41], [4.23, 3.64, 9.18], [1.9, 5.29, 1.54], [7.16, 8.63, 4.44], [7.44, 0.92, 5.18], [10.43, 9.62, 4.45], [9.66, 1.48, 1.03], [2.26, 5.01, 7.88], [2.93, 9.57, 8.56], [4.28, 0.45, 0.49], [6.68, 8.96, 9.47], [10.4, 4.96, 9.49]], "In": [[1.58, 9.76, 1.42], [9.21, 8.52, 1.35], [3.78, 8.09, 4.18], [6.6, 3.12, 0.72]], "O": [[0.37, 7.96, 4.96], [7.78, 8.95, 2.84], [3.51, 10.02, 5.32], [7.85, 5.78, 4.23], [2.63, 0.94, 1.16], [3.28, 9.48, 10.32], [2.7, 3.83, 2.15], [7.34, 0.81, 7.1], [6.28, 9.98, 5.24], [8.8, 10.04, 5.14], [7.13, 1.1, 3.39], [4.98, 9.63, 1.64], [6.11, 2.15, 5.35], [5.24, 7.61, 9.56], [4.43, 7.91, 6.23], [9.69, 6.66, 2.21], [2.34, 3.62, 9.06], [6.31, 8.96, 7.68], [1.35, 5.75, 3.3], [7.56, 7.99, 0.09], [2.81, 8.41, 2.4], [5.59, 4.45, 10.11], [5.02, 2.91, 7.73], [7.5, 3.86, 6.9], [10.11, 8.69, 7.55], [10.2, 3.5, 8.49], [9.86, 5.84, 6.12], [8.57, 0.11, 1.0], [0.49, 4.68, 0.55], [4.28, 10.53, 7.77], [7.37, 5.23, 1.53], [2.03, 5.56, 6.18], [0.71, 0.51, 4.82], [1.57, 2.92, 4.34], [0.08, 1.24, 10.24], [8.84, 5.42, 10.11], [2.1, 2.29, 6.86], [5.74, 5.43, 6.07], [4.0, 5.99, 3.71], [9.8, 4.18, 3.42], [1.61, 0.07, 8.58], [3.93, 5.31, 8.26], [7.87, 7.77, 5.85], [5.46, 6.63, 1.35], [5.81, 7.69, 3.89], [0.31, 1.79, 2.31], [8.32, 9.76, 8.99], [8.85, 2.13, 5.43], [10.02, 1.01, 7.72], [5.77, 3.86, 2.73], [0.84, 5.93, 8.47], [2.32, 8.14, 7.79], [4.35, 1.92, 9.91], [7.35, 2.23, 9.35], [5.91, 10.44, 10.08], [0.22, 8.91, 0.03], [7.06, 6.35, 8.21], [4.11, 3.45, 5.11], [10.57, 9.5, 2.72], [8.65, 2.89, 1.18], [5.5, 1.5, 1.54], [3.43, 1.4, 3.51], [2.68, 6.4, 0.49]], "Sn": [[6.03, 5.83, 3.13], [6.8, 6.14, 10.35], [10.08, 6.15, 4.1], [6.8, 10.42, 1.87], [5.27, 2.19, 3.56], [2.7, 4.67, 4.39], [8.21, 9.39, 7.02], [2.56, 1.19, 5.34], [8.59, 2.42, 7.72], [7.79, 5.76, 6.29], [4.01, 7.83, 0.78], [0.78, 7.26, 6.89], [5.14, 6.74, 7.62], [10.29, 2.35, 4.16], [5.76, 1.21, 8.56], [10.31, 10.07, 9.11], [9.29, 4.78, 1.5], [1.11, 2.04, 8.56]]}}, "density": {"method": "The volume that VASP's r²SCAN+rVV10 gave after the learned potential's quench.", "known_error": "It was 4% from the measured density (root mean square) in 45 oxide glasses and dense films.", "g_per_cm3": 5.55}, "thermal_conductivity": {"method": "Calculated by the harmonic theory of Allen and Feldman, in r²SCAN+rVV10 without spin, by our plane-wave PAW DFT code. That relaxed the cell's atoms again at its volume, to 0.003 eV/Å, and found its force constants by perturbation theory, at 500 eV and Γ. They were interpolated to 4×4×4 wavevectors, with the long-ranged forces of the Born charges. A mode's diffusivity sums its couplings to the others by the heat flux, and we gave that sum's delta function a Gaussian's standard deviation of 1.3 meV, which is four spacings of the lower half of the modes. The modes have Bose–Einstein statistics, and the structure is frozen at every temperature. Anharmonicity, the long free paths of sound waves, any electrons' heat and a film's interfaces are left out.", "known_error": "It usually reads low, and it failed its check on films. For about 55 bulk oxide glasses at room temperature, it gave a median 0.8 of the measured value, and 0.65 to 1.1 for eight in ten. About a quarter of those were measured as diffusivities, which we multiplied by our own heat capacities. For 19 oxide and nitride films the median was 0.8 too, but that range was 0.5 to 1.6, and it predicted the changes between one laboratory's films no better than assuming none. In–Zn and In–Ga–Zn oxides read 0.45 to 0.75, and no oxide of Hf or Zr could be checked. Other temperatures are nearly unchecked, and the cold values can be much lower still, as Si₃N₄'s was at 100 K.", "at_300_k_w_per_m_k": 0.828, "along_x_y_and_z_at_300_k_w_per_m_k": [0.823, 0.836, 0.826], "by_temperature_w_per_m_k": {"100 K": 0.397, "150 K": 0.56, "200 K": 0.679, "250 K": 0.766, "300 K": 0.828, "400 K": 0.907, "500 K": 0.952, "600 K": 0.979}}, "dielectric_response": {"method": "Perturbation theory in r²SCAN+rVV10 by our DFT code, on a shifted 2×2×2 mesh, with the ions' part from the harmonic modes at Γ. One soft mode can dominate that part in a cell.", "known_error": "These weren't themselves checked against measurements. In 356 oxide cells both constants were a median 2% above those of a method in VASP, whose static constant erred by about 25% against measured oxides. That one was 1.6 to 1.8 times too high for five of nine films with much La or Zr, and only 0.4 to 0.6 of the four highest measured constants, those of Nb₂O₅, SrTa₂O₆, LaLuO₃ and a bismuth borate.", "electronic_dielectric_constant": 3.77, "static_dielectric_constant": 11.5, "mean_born_charges_e": {"Al": 2.91, "In": 3.34, "O": -2.0, "Sn": 4.01}}, "run_times": ["r²SCAN+rVV10 relaxation, perturbation theory with a field and Allen–Feldman sums in our DFT code (99 atoms): 538 s on 16 vCPUs (AMD EPYC)."]}